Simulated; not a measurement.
{"series": "On ScF₃(100) at its fivefold site, MCl₄ hands one Cl to one Sc atom, and leaves with one of the surface's halogen atoms", "what_changes": "the central atom M", "about": "These values are gathered from the members' own records, and the series may have further members that aren't given here. A pair of members is compared in the methods that have both. The methods disagree on it if two put it in opposite orders, each by more than any stated margin, and it's otherwise too close to tell if one is within that margin. Signs are counted likewise. A percentage is null where the mean size is within the margin. Agreement between methods doesn't show that they're right.", "quantities": [{"quantity": "the barrier from the lowest earlier minimum on the surface to the saddle, in eV", "methods_and_checks": ["A model of a step in thermal atomic layer etching. Materials and reagents are varied systematically, so this pair needn't be a known or workable etch. A star marks what is bound to the surface. Each gas is the one written molecule, though some would condense or form dimers, as those of Al and Ga do strongly. Plane-wave PAW DFT on slabs in the DFT code, with no zero-point terms. A learned potential proposed the structures, r²SCAN+rVV10 converged them, and any other method is a single point on those. This sort missed our check against the temperatures at which chlorosilanes begin to exchange Cl for F on fluoride powders, which tests only an order. Over 14 cases, the path's highest point over the free reagent in r²SCAN+rVV10 put 16 of 22 like pairs (73%) in the measured order, where the mark was 75% and chance gives 50%. No other reagent or sort of surface was tested. Si(CH₃)₄, which doesn't react, lay above SiCl₄ on 5 of the 5 fluorides that have both values, where the mark was 5 of 6. No single step's measured barrier was found. RPBE has no dispersion term, so can put a state that dispersion binds, as it does a large adsorbed molecule, far too high. The methods' agreement is therefore also counted without it. A search with twice the effort and another seed led DFT to a highest saddle or a product over 0.1 eV lower in 8 of 28 repeated cases (by up to 1.19 eV), and to another sort of outcome in 3. On bare oxides alone, it found a lower one in 4 of 7. "], "members": [{"member": "C", "note": "F* + CCl₄ → Cl* + CFCl₃. C goes to a terminal F that isn't bonded to that Sc atom. On its way CCl₃ is held as a cation, with a Bader charge of +0.8. Its path's highest saddle is another motion's."}, {"member": "Ge", "note": "F* + GeCl₄ → Cl* + GeFCl₃. Ge goes to a terminal F that isn't bonded to that Sc atom. In r²SCAN+rVV10 this path's own products lie 0.4 eV above the saddle.", "r²SCAN+rVV10": 0.55, "HSE06-D3(BJ)": 0.34, "rev-vdW-DF2": 0.42, "RPBE": 0.05, "ωB97M-V": 0.56}, {"member": "Si", "note": "F* + SiCl₄ → Cl* + SiFCl₃. Si goes to a terminal F that isn't bonded to that Sc atom.", "r²SCAN+rVV10": 0.3, "HSE06-D3(BJ)": 0.36, "rev-vdW-DF2": 0.35, "RPBE": 0.73, "ωB97M-V": 0.26}, {"member": "Sn", "note": "F* + SnCl₄ → Cl* + SnFCl₃. Sn goes to a terminal F that isn't bonded to that Sc atom. The path rises with no saddle."}, {"member": "Ti", "note": "F* + TiCl₄ → Cl* + TiFCl₃. Ti goes to a terminal F that isn't bonded to that Sc atom. The Ti–F bond is already made at the path's start, and its forming may have a barrier. In r²SCAN+rVV10 this path's own products lie 0.8 eV above the saddle.", "r²SCAN+rVV10": 0.79, "HSE06-D3(BJ)": 0.73, "rev-vdW-DF2": 0.63, "RPBE": 0.35, "ωB97M-V": 0.79}], "agreement": {"margin": 0.03, "all methods but RPBE": {"on_each_member's_sign": {"agree": 3, "disagree": 0}, "on_each_pair's_order": {"agree": 2, "disagree": 0, "too_close_to_tell": 1}}, "all methods": {"on_each_member's_sign": {"agree": 3, "disagree": 0}, "on_each_pair's_order": {"agree": 1, "disagree": 2}}, "HSE06-D3(BJ) against r²SCAN+rVV10": {"on_each_member's_sign": {"agree": 3, "disagree": 0}, "on_each_pair's_order": {"agree": 2, "disagree": 0, "too_close_to_tell": 1}, "mean_difference": -0.07, "mean_absolute_difference_as_percent_of_the_mean_size": 20.1, "mean_absolute_difference_in_changes_between_members_as_percent_of_their_mean_size": 55.1}, "rev-vdW-DF2 against r²SCAN+rVV10": {"on_each_member's_sign": {"agree": 3, "disagree": 0}, "on_each_pair's_order": {"agree": 3, "disagree": 0}, "mean_difference": -0.08, "mean_absolute_difference_as_percent_of_the_mean_size": 20.7, "mean_absolute_difference_in_changes_between_members_as_percent_of_their_mean_size": 42.9}, "ωB97M-V against r²SCAN+rVV10": {"on_each_member's_sign": {"agree": 3, "disagree": 0}, "on_each_pair's_order": {"agree": 3, "disagree": 0}, "mean_difference": -0.01, "mean_absolute_difference_as_percent_of_the_mean_size": 3.0, "mean_absolute_difference_in_changes_between_members_as_percent_of_their_mean_size": 10.2}, "RPBE against r²SCAN+rVV10": {"on_each_member's_sign": {"agree": 3, "disagree": 0}, "on_each_pair's_order": {"agree": 1, "disagree": 2}, "mean_difference": -0.17, "mean_absolute_difference_as_percent_of_the_mean_size": 83.5, "mean_absolute_difference_in_changes_between_members_as_percent_of_their_mean_size": 189.8}}}, {"quantity": "the largest rise on the whole way from the reactants to the products, any desorption included, in eV", "methods_and_checks": ["A model of a step in thermal atomic layer etching. Materials and reagents are varied systematically, so this pair needn't be a known or workable etch. A star marks what is bound to the surface. Each gas is the one written molecule, though some would condense or form dimers, as those of Al and Ga do strongly. Plane-wave PAW DFT on slabs in the DFT code, with no zero-point terms. A learned potential proposed the structures, r²SCAN+rVV10 converged them, and any other method is a single point on those. This sort missed our check against the temperatures at which chlorosilanes begin to exchange Cl for F on fluoride powders, which tests only an order. Over 14 cases, the path's highest point over the free reagent in r²SCAN+rVV10 put 16 of 22 like pairs (73%) in the measured order, where the mark was 75% and chance gives 50%. No other reagent or sort of surface was tested. Si(CH₃)₄, which doesn't react, lay above SiCl₄ on 5 of the 5 fluorides that have both values, where the mark was 5 of 6. No single step's measured barrier was found. RPBE has no dispersion term, so can put a state that dispersion binds, as it does a large adsorbed molecule, far too high. The methods' agreement is therefore also counted without it. A search with twice the effort and another seed led DFT to a highest saddle or a product over 0.1 eV lower in 8 of 28 repeated cases (by up to 1.19 eV), and to another sort of outcome in 3. On bare oxides alone, it found a lower one in 4 of 7. "], "members": [{"member": "C", "note": "F* + CCl₄ → Cl* + CFCl₃. C goes to a terminal F that isn't bonded to that Sc atom. On its way CCl₃ is held as a cation, with a Bader charge of +0.8. Its path's highest saddle is another motion's."}, {"member": "Ge", "note": "F* + GeCl₄ → Cl* + GeFCl₃. Ge goes to a terminal F that isn't bonded to that Sc atom. In r²SCAN+rVV10 this path's own products lie 0.4 eV above the saddle.", "r²SCAN+rVV10": 0.96, "HSE06-D3(BJ)": 0.79, "rev-vdW-DF2": 0.7, "RPBE": 0.93, "ωB97M-V": 0.92}, {"member": "Si", "note": "F* + SiCl₄ → Cl* + SiFCl₃. Si goes to a terminal F that isn't bonded to that Sc atom. In r²SCAN+rVV10 it is the leaving molecule's desorption (with any later settling of the surface), after the exchange, from the most strongly bound state that a separate search found, into which no path was calculated. Along the path alone it's 0.37 eV.", "r²SCAN+rVV10": 0.84, "HSE06-D3(BJ)": 0.85, "rev-vdW-DF2": 0.69, "RPBE": 0.96, "ωB97M-V": 0.85}, {"member": "Sn", "note": "F* + SnCl₄ → Cl* + SnFCl₃. Sn goes to a terminal F that isn't bonded to that Sc atom. No saddle was found on its path.", "r²SCAN+rVV10": 2.21, "HSE06-D3(BJ)": 1.94, "rev-vdW-DF2": 1.61, "RPBE": 0.63, "ωB97M-V": 2.1}, {"member": "Ti", "note": "F* + TiCl₄ → Cl* + TiFCl₃. Ti goes to a terminal F that isn't bonded to that Sc atom. The Ti–F bond is already made at the path's start, and its forming may have a barrier. In r²SCAN+rVV10 this path's own products lie 0.8 eV above the saddle. In r²SCAN+rVV10 it is the leaving molecule's desorption (with any later settling of the surface), after the exchange, from the most strongly bound state that a separate search found, into which no path was calculated. Along the path alone it's 1.56 eV.", "r²SCAN+rVV10": 1.8, "HSE06-D3(BJ)": 1.7, "rev-vdW-DF2": 1.34, "RPBE": 0.57, "ωB97M-V": 1.8}], "agreement": {"margin": 0.03, "all methods but RPBE": {"on_each_member's_sign": {"agree": 4, "disagree": 0}, "on_each_pair's_order": {"agree": 5, "disagree": 1}}, "all methods": {"on_each_member's_sign": {"agree": 4, "disagree": 0}, "on_each_pair's_order": {"agree": 1, "disagree": 5}}, "HSE06-D3(BJ) against r²SCAN+rVV10": {"on_each_member's_sign": {"agree": 4, "disagree": 0}, "on_each_pair's_order": {"agree": 5, "disagree": 1}, "mean_difference": -0.133, "mean_absolute_difference_as_percent_of_the_mean_size": 9.5, "mean_absolute_difference_in_changes_between_members_as_percent_of_their_mean_size": 18.4}, "rev-vdW-DF2 against r²SCAN+rVV10": {"on_each_member's_sign": {"agree": 4, "disagree": 0}, "on_each_pair's_order": {"agree": 5, "disagree": 0, "too_close_to_tell": 1}, "mean_difference": -0.367, "mean_absolute_difference_as_percent_of_the_mean_size": 25.3, "mean_absolute_difference_in_changes_between_members_as_percent_of_their_mean_size": 31.3}, "ωB97M-V against r²SCAN+rVV10": {"on_each_member's_sign": {"agree": 4, "disagree": 0}, "on_each_pair's_order": {"agree": 6, "disagree": 0}, "mean_difference": -0.035, "mean_absolute_difference_as_percent_of_the_mean_size": 2.8, "mean_absolute_difference_in_changes_between_members_as_percent_of_their_mean_size": 8.1}, "RPBE against r²SCAN+rVV10": {"on_each_member's_sign": {"agree": 4, "disagree": 0}, "on_each_pair's_order": {"agree": 1, "disagree": 4, "too_close_to_tell": 1}, "mean_difference": -0.68, "mean_absolute_difference_as_percent_of_the_mean_size": 50.9, "mean_absolute_difference_in_changes_between_members_as_percent_of_their_mean_size": 127.3}}}, {"quantity": "the saddle's energy from the gas, in eV", "methods_and_checks": ["A model of a step in thermal atomic layer etching. Materials and reagents are varied systematically, so this pair needn't be a known or workable etch. A star marks what is bound to the surface. Each gas is the one written molecule, though some would condense or form dimers, as those of Al and Ga do strongly. Plane-wave PAW DFT on slabs in the DFT code, with no zero-point terms. A learned potential proposed the structures, r²SCAN+rVV10 converged them, and any other method is a single point on those. This sort missed our check against the temperatures at which chlorosilanes begin to exchange Cl for F on fluoride powders, which tests only an order. Over 14 cases, the path's highest point over the free reagent in r²SCAN+rVV10 put 16 of 22 like pairs (73%) in the measured order, where the mark was 75% and chance gives 50%. No other reagent or sort of surface was tested. Si(CH₃)₄, which doesn't react, lay above SiCl₄ on 5 of the 5 fluorides that have both values, where the mark was 5 of 6. No single step's measured barrier was found. RPBE has no dispersion term, so can put a state that dispersion binds, as it does a large adsorbed molecule, far too high. The methods' agreement is therefore also counted without it. A search with twice the effort and another seed led DFT to a highest saddle or a product over 0.1 eV lower in 8 of 28 repeated cases (by up to 1.19 eV), and to another sort of outcome in 3. On bare oxides alone, it found a lower one in 4 of 7. "], "members": [{"member": "C", "note": "F* + CCl₄ → Cl* + CFCl₃. C goes to a terminal F that isn't bonded to that Sc atom. On its way CCl₃ is held as a cation, with a Bader charge of +0.8. Its path's highest saddle is another motion's."}, {"member": "Ge", "note": "F* + GeCl₄ → Cl* + GeFCl₃. Ge goes to a terminal F that isn't bonded to that Sc atom. In r²SCAN+rVV10 this path's own products lie 0.4 eV above the saddle.", "r²SCAN+rVV10": -0.3, "HSE06-D3(BJ)": -0.23, "rev-vdW-DF2": -0.03, "RPBE": 0.93, "ωB97M-V": -0.28}, {"member": "Si", "note": "F* + SiCl₄ → Cl* + SiFCl₃. Si goes to a terminal F that isn't bonded to that Sc atom.", "r²SCAN+rVV10": -0.37, "HSE06-D3(BJ)": -0.32, "rev-vdW-DF2": -0.17, "RPBE": 0.96, "ωB97M-V": -0.4}, {"member": "Sn", "note": "F* + SnCl₄ → Cl* + SnFCl₃. Sn goes to a terminal F that isn't bonded to that Sc atom. The path rises with no saddle."}, {"member": "Ti", "note": "F* + TiCl₄ → Cl* + TiFCl₃. Ti goes to a terminal F that isn't bonded to that Sc atom. The Ti–F bond is already made at the path's start, and its forming may have a barrier. In r²SCAN+rVV10 this path's own products lie 0.8 eV above the saddle.", "r²SCAN+rVV10": -0.94, "HSE06-D3(BJ)": -0.87, "rev-vdW-DF2": -0.6, "RPBE": 0.4, "ωB97M-V": -0.99}], "agreement": {"margin": 0.03, "all methods but RPBE": {"on_each_member's_sign": {"agree": 2, "disagree": 0, "too_close_to_tell": 1}, "on_each_pair's_order": {"agree": 3, "disagree": 0}}, "all methods": {"on_each_member's_sign": {"agree": 0, "disagree": 3}, "on_each_pair's_order": {"agree": 2, "disagree": 0, "too_close_to_tell": 1}}, "HSE06-D3(BJ) against r²SCAN+rVV10": {"on_each_member's_sign": {"agree": 3, "disagree": 0}, "on_each_pair's_order": {"agree": 3, "disagree": 0}, "mean_difference": 0.0633, "mean_absolute_difference_as_percent_of_the_mean_size": 11.8, "mean_absolute_difference_in_changes_between_members_as_percent_of_their_mean_size": 3.1}, "rev-vdW-DF2 against r²SCAN+rVV10": {"on_each_member's_sign": {"agree": 2, "disagree": 0, "too_close_to_tell": 1}, "on_each_pair's_order": {"agree": 3, "disagree": 0}, "mean_difference": 0.27, "mean_absolute_difference_as_percent_of_the_mean_size": 50.3, "mean_absolute_difference_in_changes_between_members_as_percent_of_their_mean_size": 21.9}, "ωB97M-V against r²SCAN+rVV10": {"on_each_member's_sign": {"agree": 3, "disagree": 0}, "on_each_pair's_order": {"agree": 3, "disagree": 0}, "mean_difference": -0.02, "mean_absolute_difference_as_percent_of_the_mean_size": 6.2, "mean_absolute_difference_in_changes_between_members_as_percent_of_their_mean_size": 10.9}, "RPBE against r²SCAN+rVV10": {"on_each_member's_sign": {"agree": 0, "disagree": 3}, "on_each_pair's_order": {"agree": 2, "disagree": 0, "too_close_to_tell": 1}, "mean_difference": 1.3, "mean_absolute_difference_as_percent_of_the_mean_size": 242.2, "mean_absolute_difference_in_changes_between_members_as_percent_of_their_mean_size": 17.2}}}, {"quantity": "the adsorption energy, in eV", "methods_and_checks": ["A model of a step in thermal atomic layer etching. Materials and reagents are varied systematically, so this pair needn't be a known or workable etch. A star marks what is bound to the surface. Each gas is the one written molecule, though some would condense or form dimers, as those of Al and Ga do strongly. Plane-wave PAW DFT on slabs in the DFT code, with no zero-point terms. A learned potential proposed the structures, r²SCAN+rVV10 converged them, and any other method is a single point on those. This sort missed our check against the temperatures at which chlorosilanes begin to exchange Cl for F on fluoride powders, which tests only an order. Over 14 cases, the path's highest point over the free reagent in r²SCAN+rVV10 put 16 of 22 like pairs (73%) in the measured order, where the mark was 75% and chance gives 50%. No other reagent or sort of surface was tested. Si(CH₃)₄, which doesn't react, lay above SiCl₄ on 5 of the 5 fluorides that have both values, where the mark was 5 of 6. No single step's measured barrier was found. RPBE has no dispersion term, so can put a state that dispersion binds, as it does a large adsorbed molecule, far too high. The methods' agreement is therefore also counted without it. A search with twice the effort and another seed led DFT to a highest saddle or a product over 0.1 eV lower in 8 of 28 repeated cases (by up to 1.19 eV), and to another sort of outcome in 3. On bare oxides alone, it found a lower one in 4 of 7. "], "members": [{"member": "C", "note": "F* + CCl₄ → Cl* + CFCl₃. Its own record lists a doubt.", "r²SCAN+rVV10": -0.7, "HSE06-D3(BJ)": -0.65, "rev-vdW-DF2": -0.53, "RPBE": 0.2}, {"member": "Ge", "note": "F* + GeCl₄ → Cl* + GeFCl₃. The gas is bound as an adduct, by its Ge to the surface's F.", "r²SCAN+rVV10": -0.85, "HSE06-D3(BJ)": -0.57, "rev-vdW-DF2": -0.45, "RPBE": 0.88, "ωB97M-V": -0.84}, {"member": "Si", "note": "F* + SiCl₄ → Cl* + SiFCl₃.", "r²SCAN+rVV10": -0.67, "HSE06-D3(BJ)": -0.68, "rev-vdW-DF2": -0.51, "RPBE": 0.23, "ωB97M-V": -0.67}, {"member": "Sn", "note": "F* + SnCl₄ → Cl* + SnFCl₃. The gas is bound as an adduct, by its Sn to the surface's F.", "r²SCAN+rVV10": -1.84, "HSE06-D3(BJ)": -1.47, "rev-vdW-DF2": -1.15, "RPBE": 0.44, "ωB97M-V": -1.76}, {"member": "Ti", "note": "F* + TiCl₄ → Cl* + TiFCl₃. The gas is bound as an adduct, by its Ti to the surface's F.", "r²SCAN+rVV10": -1.74, "HSE06-D3(BJ)": -1.6, "rev-vdW-DF2": -1.23, "RPBE": 0.05, "ωB97M-V": -1.78}], "agreement": {"margin": 0.03, "all methods but RPBE": {"on_each_member's_sign": {"agree": 5, "disagree": 0}, "on_each_pair's_order": {"agree": 6, "disagree": 3, "too_close_to_tell": 1}}, "all methods": {"on_each_member's_sign": {"agree": 0, "disagree": 5}, "on_each_pair's_order": {"agree": 4, "disagree": 5, "too_close_to_tell": 1}}, "HSE06-D3(BJ) against r²SCAN+rVV10": {"on_each_member's_sign": {"agree": 5, "disagree": 0}, "on_each_pair's_order": {"agree": 6, "disagree": 3, "too_close_to_tell": 1}, "mean_difference": 0.166, "mean_absolute_difference_as_percent_of_the_mean_size": 14.7, "mean_absolute_difference_in_changes_between_members_as_percent_of_their_mean_size": 29.3}, "rev-vdW-DF2 against r²SCAN+rVV10": {"on_each_member's_sign": {"agree": 5, "disagree": 0}, "on_each_pair's_order": {"agree": 6, "disagree": 3, "too_close_to_tell": 1}, "mean_difference": 0.386, "mean_absolute_difference_as_percent_of_the_mean_size": 33.3, "mean_absolute_difference_in_changes_between_members_as_percent_of_their_mean_size": 41.4}, "ωB97M-V against r²SCAN+rVV10": {"on_each_member's_sign": {"agree": 4, "disagree": 0}, "on_each_pair's_order": {"agree": 5, "disagree": 0, "too_close_to_tell": 1}, "mean_difference": 0.0125, "mean_absolute_difference_as_percent_of_the_mean_size": 2.5, "mean_absolute_difference_in_changes_between_members_as_percent_of_their_mean_size": 8.4}, "RPBE against r²SCAN+rVV10": {"on_each_member's_sign": {"agree": 0, "disagree": 5}, "on_each_pair's_order": {"agree": 4, "disagree": 5, "too_close_to_tell": 1}, "mean_difference": 1.52, "mean_absolute_difference_as_percent_of_the_mean_size": 131.0, "mean_absolute_difference_in_changes_between_members_as_percent_of_their_mean_size": 108.0}}}, {"quantity": "the reaction energy, in eV", "methods_and_checks": ["A model of a step in thermal atomic layer etching. Materials and reagents are varied systematically, so this pair needn't be a known or workable etch. A star marks what is bound to the surface. Each gas is the one written molecule, though some would condense or form dimers, as those of Al and Ga do strongly. Plane-wave PAW DFT on slabs in the DFT code, with no zero-point terms. A learned potential proposed the structures, r²SCAN+rVV10 converged them, and any other method is a single point on those. This sort missed our check against the temperatures at which chlorosilanes begin to exchange Cl for F on fluoride powders, which tests only an order. Over 14 cases, the path's highest point over the free reagent in r²SCAN+rVV10 put 16 of 22 like pairs (73%) in the measured order, where the mark was 75% and chance gives 50%. No other reagent or sort of surface was tested. Si(CH₃)₄, which doesn't react, lay above SiCl₄ on 5 of the 5 fluorides that have both values, where the mark was 5 of 6. No single step's measured barrier was found. RPBE has no dispersion term, so can put a state that dispersion binds, as it does a large adsorbed molecule, far too high. The methods' agreement is therefore also counted without it. A search with twice the effort and another seed led DFT to a highest saddle or a product over 0.1 eV lower in 8 of 28 repeated cases (by up to 1.19 eV), and to another sort of outcome in 3. On bare oxides alone, it found a lower one in 4 of 7. "], "members": [{"member": "C", "note": "F* + CCl₄ → Cl* + CFCl₃. Its own record lists a doubt.", "r²SCAN+rVV10": -0.22, "HSE06-D3(BJ)": -0.14, "rev-vdW-DF2": -0.04, "RPBE": 0.1}, {"member": "Ge", "note": "F* + GeCl₄ → Cl* + GeFCl₃.", "r²SCAN+rVV10": 0.12, "HSE06-D3(BJ)": 0.22, "rev-vdW-DF2": 0.25, "RPBE": 0.42, "ωB97M-V": 0.08}, {"member": "Si", "note": "F* + SiCl₄ → Cl* + SiFCl₃.", "r²SCAN+rVV10": -0.5, "HSE06-D3(BJ)": -0.39, "rev-vdW-DF2": -0.35, "RPBE": -0.14, "ωB97M-V": -0.54}, {"member": "Sn", "note": "F* + SnCl₄ → Cl* + SnFCl₃.", "r²SCAN+rVV10": 0.36, "HSE06-D3(BJ)": 0.47, "rev-vdW-DF2": 0.46, "RPBE": 0.63, "ωB97M-V": 0.34}, {"member": "Ti", "note": "F* + TiCl₄ → Cl* + TiFCl₃.", "r²SCAN+rVV10": -0.17, "HSE06-D3(BJ)": -0.1, "rev-vdW-DF2": -0.07, "RPBE": 0.08, "ωB97M-V": -0.25}], "agreement": {"margin": 0.03, "all methods but RPBE": {"on_each_member's_sign": {"agree": 5, "disagree": 0}, "on_each_pair's_order": {"agree": 9, "disagree": 0, "too_close_to_tell": 1}}, "all methods": {"on_each_member's_sign": {"agree": 3, "disagree": 2}, "on_each_pair's_order": {"agree": 9, "disagree": 0, "too_close_to_tell": 1}}, "HSE06-D3(BJ) against r²SCAN+rVV10": {"on_each_member's_sign": {"agree": 5, "disagree": 0}, "on_each_pair's_order": {"agree": 10, "disagree": 0}, "mean_difference": 0.094, "mean_absolute_difference_as_percent_of_the_mean_size": 34.3, "mean_absolute_difference_in_changes_between_members_as_percent_of_their_mean_size": 5.3}, "rev-vdW-DF2 against r²SCAN+rVV10": {"on_each_member's_sign": {"agree": 5, "disagree": 0}, "on_each_pair's_order": {"agree": 9, "disagree": 0, "too_close_to_tell": 1}, "mean_difference": 0.132, "mean_absolute_difference_as_percent_of_the_mean_size": 48.2, "mean_absolute_difference_in_changes_between_members_as_percent_of_their_mean_size": 10.2}, "ωB97M-V against r²SCAN+rVV10": {"on_each_member's_sign": {"agree": 4, "disagree": 0}, "on_each_pair's_order": {"agree": 6, "disagree": 0}, "mean_difference": -0.045, "mean_absolute_difference_as_percent_of_the_mean_size": 15.7, "mean_absolute_difference_in_changes_between_members_as_percent_of_their_mean_size": 6.3}, "RPBE against r²SCAN+rVV10": {"on_each_member's_sign": {"agree": 3, "disagree": 2}, "on_each_pair's_order": {"agree": 9, "disagree": 0, "too_close_to_tell": 1}, "mean_difference": 0.3, "mean_absolute_difference_as_percent_of_the_mean_size": 109.5, "mean_absolute_difference_in_changes_between_members_as_percent_of_their_mean_size": 13.1}}}]}